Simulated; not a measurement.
{"formula": "Na6ZnF12", "space_group": "R-3", "property": "band gap", "method": {"name": "HSE06, without phonons or spin–orbit coupling", "program": "The DFT code, with its own PAW data", "known_error": "We have no test on such magnets, and in our tests on 44 magnetic insulators of 3d metals HSE06 missed the measured gap by 0.7 eV on average."}, "notes": ["The remaining notes are on the crystal's structure and ground state.", "r²SCAN can give a metal moments that are too large, or that the real one lacks, and can choose the wrong order."], "caution": "The crystal's structure or ground state is in some doubt; see the notes after the results.", "values": {"band_gap_eV": 0.71, "gap_type": null, "least_direct_gap_eV": null, "sizes_of_the_largest_moments_within_atomic_spheres_μB": {"F": 0.5, "Zn": 0.3}}, "structure": {"cell": {"a": 9.708, "c": 9.16}, "sites": [["Na", "18f", 0.0559, 0.4729, 0.3228], ["Zn", "3a", 0, 0, 0], ["F", "18f", 0.0471, 0.1882, 0.888], ["F", "18f", 0.0802, 0.25, 0.3936]], "relaxed_in": "r²SCAN", "starting_structure": "a calculated one from the Alexandria database"}, "ground_state": {"method": "r²SCAN", "program": "dft", "energy_above_hull_meV_per_atom": 29, "band_gap_eV": 0.0, "magnetic_order": "ferromagnetic"}, "notes_on_the_results": {"notes": ["By itself the majority spin has a gap of 8.76 eV, and the minority spin one of 0.71.", "The band edges were sought over the whole zone, but the least direct gap wasn't.", "HSE06's state is the lowest that the DFT code found in a search among other orbitals, spin states and valences, in the ground state's cell and magnetic order.", "It lies 9.2 meV per atom below the state that HSE06 reaches without a search, which has no gap.", "Its orbitals appear to be complex ones, which carry currents even without spin–orbit coupling, since the DFT code gave up the symmetry between k and −k for them.", "Exact exchange can favour those in a structure that is held symmetric, whereas a distortion might favour real orbitals, with another gap.", "The search can miss a lower state, and doesn't try orders of the charges or orbitals that need a larger cell.", "The gap is from a k-mesh of 81 points, and changes by under 1% on one of 288.", "The structure was relaxed as a metal's, since r²SCAN leaves it no gap.", "The remaining notes are on the crystal's structure and ground state.", "Its largest moments lie on anions, and r²SCAN could have missed a gap that needs a distortion, or an order of the orbitals or charges.", "The ground state's Fermi level lies about 0.2 eV above a gap of about 0.3 eV, with 1 electron between them for every 19 atoms. The crystal's carriers and moments are those of holes in its anions' p bands. A functional without exact exchange spreads such holes too far, and so can a hybrid on the same symmetric structure. A real crystal would probably trap them, on single anions or in bonds between two, and not be a magnetic metal."]}, "run_times": {"this_property": ["HSE06 single point (19 atoms, 81 k-points, spin-polarised): 86 s on 16 vCPUs (Intel Xeon).", "HSE06 search for a lower state of the electrons (19 atoms, 81 k-points, spin-polarised): 22 min on 16 vCPUs (Intel Xeon).", "HSE06 single point with a search for the band edges (19 atoms, 81 k-points, spin-polarised): 11 min on 16 vCPUs (Intel Xeon).", "HSE06 single point with a search for the band edges, on a denser k-mesh (19 atoms, 288 k-points, spin-polarised): 24 min on 16 vCPUs (Intel Xeon).", "Together these used 16 vCPU-hours."]}}